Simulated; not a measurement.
{"formula": "NaAg2GaF6", "space_group": "P2_1/c", "property": "spin–orbit splittings at the band edges", "method": {"name": "r²SCAN with spin–orbit coupling", "program": "dft", "known_error": "In our tests on 11 semiconductors with no atom heavier than tellurium, r²SCAN's split-off energies were typically 5% under the measured ones (in Carrier and Wei, arXiv:cond-mat/0403409), while its gaps are usually too narrow, and its spin splittings have had only one test against measurement (Sakano et al., arXiv:1205.3005)."}, "notes": ["The bands, and so the gap, were made self-consistent with spin–orbit coupling, with no atom moved.", "The crystal has an inversion, which with time reversal keeps every level twofold, so no band's spins are split.", "Coordinates of k are in the reciprocal axes of the conventional cell.", "The remaining notes are on the crystal's structure and ground state.", "r²SCAN puts Cu's and Ag's filled d levels too high, so such a compound's gap is typically 1 to 2 eV too narrow, and can close."], "structure": {"cell": {"a": 5.654, "b": 5.72, "c": 9.793, "beta": 125.35}, "sites": [["Na", "2a", 0, 0, 0], ["Ag", "4e", 0.2376, 0.0395, 0.7487], ["Ga", "2d", 0.5, 0, 0.5], ["F", "4e", 0.1905, 0.1925, 0.4558], ["F", "4e", 0.2614, 0.7331, 0.4468], ["F", "4e", 0.3647, 0.0289, 0.2726]], "relaxed_in": "r²SCAN", "starting_structure": "a calculated one from the Alexandria database"}, "values": {"r²SCAN_gap_without_the_coupling_eV": 2.57, "r²SCAN_gap_with_the_coupling_eV": 2.47, "valence_top_at": "zone-boundary point k = (0.5, 0, −1)", "conduction_bottom_at": "Γ", "valence_spin_splitting_meV": 0, "valence_spin_splitting_coefficient_α_eV_Å": 0, "conduction_spin_splitting_meV": 0, "conduction_spin_splitting_coefficient_α_eV_Å": 0}, "ground_state": {"method": "r²SCAN", "program": "dft", "energy_above_hull_meV_per_atom": 0, "magnetic_order": "none"}, "notes_on_the_results": {"notes": ["Without the coupling, neither edge is a threefold level that lies clear of the other bands, so no split-off energy is given."]}, "run_times": {"this_property": ["r²SCAN+SOC single point with band energies (20 atoms, 36 k-points, with a search for the band edges over many further k-points): 14 s on 16 vCPUs (Intel Xeon)."]}}